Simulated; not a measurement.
{"formula": "Ca2In2O5", "space_group": "Pnma", "property": "large polarons", "method": {"name": "r²SCAN, by Fröhlich's model and Feynman's solution of it, from the band masses, the Born charges and the vibrations at Γ", "program": "dft", "known_error": "In our tests on six simple semiconductors and halides, the electrons' coupling lay within 20% of the value that follows from measurements in five (listed by Devreese, arXiv:cond-mat/0004497) and was half of it in CuCl (whose measured phonon we took from memory), and holes, edges of d or f bands and compounds of Pb, Bi or Po weren't tested."}, "notes": ["Spin–orbit coupling is left out. Where an edge is made of the levels of In, other than s levels, it can change that carrier's mass severalfold, and the other values change with the mass.", "Masses are in electron masses, at the polar phonons' energy from each band edge, and α is the Fröhlich coupling. The model leaves out short-range forces, which can trap a carrier whatever its α.", "The remaining notes are on the crystal's structure and ground state.", "The gap of an oxide of Zn, Cd, In or tetravalent Sn in r²SCAN is often half the real one."], "caution": "Some of these results are doubtful; see the notes after them.", "values": {"electron_frohlich_coupling": 1.76, "electron_polaron_binding_meV": 102, "electron_polaron_mass_m_e": 0.52, "hole_frohlich_coupling": 3.84, "hole_polaron_binding_meV": 228, "hole_polaron_mass_m_e": null, "mean_longitudinal_polar_phonon_meV": 57}, "structure": {"cell": {"a": 5.847, "b": 15.05, "c": 5.807}, "sites": [["Ca", "8d", 0.0603, 0.1105, 0.4831], ["In", "4a", 0, 0, 0], ["In", "4c", 0.0748, 0.25, 0.9545], ["O", "4c", 0.4273, 0.25, 0.8801], ["O", "8d", 0.054, 0.6399, 0.8888], ["O", "8d", 0.1995, 0.5298, 0.3038]], "relaxed_in": "r²SCAN", "starting_structure": "a calculated one from the Materials Project"}, "ground_state": {"method": "r²SCAN", "program": "dft", "energy_above_hull_meV_per_atom": 70, "magnetic_order": "none"}, "notes_on_the_results": {"notes": ["ε∞ is 3.90 and ε₀ is 13.0, and 1/ε∞ − 1/ε₀, as a mean over directions, is 0.179. The longitudinal polar modes that screen most lie between 32 and 80 meV.", "Electrons, at Γ: the conductivity mass is 0.37, and α uses ⟨√m⟩² = 0.38. Summed over the polar modes, α is 1.76, and with a mean phonon of 57 meV the length √(ħ/2mω) is 13.4 Å. The polaron is bound by 102 meV, and its mass is 0.52.", "Holes, at Γ: the conductivity mass is 1.3, and α uses ⟨√m⟩² = 1.7, over 2 bands. Summed over the polar modes, α is 3.84, and with a mean phonon of 56 meV the length √(ħ/2mω) is 6.2 Å. The polaron is bound by 228 meV, and its mass is 7.5. With the band's anisotropy, the coupling is taken to add to the polaron's mass as α = 5.72 would in a round band. The bands' mixing, which is left out, would make the polaron heavier. By direction and band, the masses run from about 0.64 to 25 or more, so one mass stands for them only roughly. The polaron's mass counts as no value, since at so strong a coupling it rises steeply with any error in α, and the carrier may trap itself.", "The remaining notes are on the crystal's structure and ground state.", "Learned potentials relaxed some other structures of this formula and put them higher, and DFT didn't calculate them, so one may still be lower."]}, "run_times": {"this_property": ["r²SCAN DFPT Γ-point phonons, permittivity and Born charges with their ground state (36 atoms, 32 k-points, further k-points of its own for the field's response): 11 s on one H100 GPU.", "r²SCAN single point with band energies (36 atoms, 18 k-points, bands at 56 k-points): 23 s on 16 vCPUs (AMD EPYC).", "Together these used 6.1 vCPU-minutes and 11 s of an H100."]}}